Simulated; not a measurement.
{"material": "amorphous Hf₄₀Sc₃₄Zr₂₆ oxynitride with 29% N", "family": "amorphous high-κ oxides", "design": {"base": "Zr", "second": "Sc", "second_percent": 34, "third": "Hf", "third_percent": 40, "fourth": null, "fourth_percent": 0, "nitrogen": 29}, "nominal_atomic_percent": {"Hf": 15.39, "N": 17.84, "O": 43.67, "Sc": 13.09, "Zr": 10.01}, "method": "One cell of this glass, which learned potentials quenched from the melt and DFT then relaxed. One cell's values scatter about the glass's. Springs kept the hot anions from pairing. So fast a quench leaves more disorder than a real glass has, and the composition may really crystallise or unmix. VASP then calculated the cells in r²SCAN+rVV10 at one k-point, without spin. A cell counts as relaxed if no force is over 0.15 eV/Å. A learned potential proposes how the ions follow a strain or a field, and directions in which it slides are pinned. That can leave one cell's modulus a fifth too high. The moduli are Voigt's averages, an upper bound. Neighbours are counted within 1.32 times the cation's usual distance to its three nearest anions, and their means are over the cations. The mean bond length averages each kind of bond's median. The formation energy is from the elements' crystals and molecules, whose runs had their own cutoff and k-meshes, with no correction. The electrons' responses are plain r²SCAN's. The spectrum is of independent electrons on a finer mesh, with the empty bands raised by HSE06's shift. Tauc's line is fitted where α is 30,000 to 200,000 per cm, and no gap is given where it ends well below the cells' lowest transitions. The index is at 633 nm, from ε∞ in a finite field, with that spectrum's dispersion.", "check_against_measurements": {"summary": "Against measurements on dense films and bulk glasses of oxides and oxynitrides, this method's mean error, and its root-mean-square error in a change, were: density 1% low and 5% (45 cases); Young's modulus 18% low and 21% (29 cases); index 1% high and 3% (34 cases); dielectric constant κ 3% low and 37% (76 cases); Tauc gap 13% low and 23% (31 cases, and 1 with no value). Over amorphous materials of all sorts, they were 1% high and 2% for 50 bond lengths, and 1% high and 13% for 53 coordination numbers. No formation energy or thermal conductivity was compared.", "properties": {"density": {"bar": "met", "least_change_taken_as_resolved": "12%"}, "Young's modulus": {"bar": "missed, with an error in a change of 21% (23% among films), against a bar of 11% and 64% for predicting no change", "least_change_taken_as_resolved": "26%"}, "refractive index": {"bar": "missed, with an error in a change of 4.1% among films, against a bar of 3.5% and 19% for predicting no change", "least_change_taken_as_resolved": "7%"}, "dielectric constant κ": {"bar": "missed, with an error in a change of 37% (45% among films), against a bar of 15% and 90% for predicting no change", "least_change_taken_as_resolved": "57%"}, "Tauc gap": {"bar": "missed, with an error in a change of 23%, against a bar of 9% and 39% for predicting no change", "least_change_taken_as_resolved": "26%"}, "mean bond length": {"bar": "missed, with an error in a change of 2.7% among films, against a bar of 2% and 22% for predicting no change", "least_change_taken_as_resolved": "4%"}, "mean coordination number": {"bar": "missed, with an error in a change of 13% (15% among films), against a bar of 10% and 69% for predicting no change", "least_change_taken_as_resolved": "17%"}}}, "atoms_in_the_cell": {"Hf": 15, "N": 18, "O": 44, "Sc": 14, "Zr": 10}, "density_g_per_cm3": 6.586, "youngs_modulus_gpa": 134.443, "mean_coordination": 5.846, "mean_bond_length_angstrom": 2.128, "formation_energy_ev_per_atom": -3.121, "static_dielectric_constant": 20.322, "refractive_index": 2.317, "tauc_gap_ev": 3.583, "bulk_modulus_gpa": 116.89, "shear_modulus_gpa": 51.38, "electronic_dielectric_constant": 5.091, "hse06_gap_between_levels_at_gamma_ev": 3.612, "failures": [], "structure_from_the_learned_potential": {"cubic_cell_side_angstrom": 10.945, "positions_angstrom": {"Hf": [[1.595, 4.67, 0.921], [4.876, 7.9, 3.248], [3.57, 0.868, 0.334], [0.654, 7.247, 10.318], [5.841, 10.122, 5.188], [4.603, 5.704, 10.633], [8.93, 6.841, 8.34], [2.941, 3.088, 8.903], [0.671, 0.554, 8.972], [10.71, 10.323, 4.383], [6.62, 10.726, 1.743], [0.012, 2.269, 6.025], [3.268, 2.598, 5.787], [5.407, 0.643, 8.586], [9.555, 4.981, 0.642]], "N": [[0.267, 6.135, 1.163], [1.668, 1.606, 5.03], [10.494, 0.367, 10.753], [7.523, 1.278, 0.634], [1.217, 9.496, 5.558], [9.592, 0.824, 5.607], [0.021, 3.408, 1.277], [6.894, 0.337, 3.668], [10.33, 0.809, 2.666], [4.798, 2.251, 9.977], [8.21, 5.809, 4.791], [0.559, 2.305, 8.029], [3.909, 9.214, 4.523], [10.13, 5.834, 9.717], [5.365, 8.978, 1.529], [9.989, 7.312, 6.626], [1.925, 7.368, 8.676], [4.908, 10.111, 7.127]], "O": [[4.648, 7.152, 7.103], [3.2, 6.775, 3.086], [10.278, 4.204, 6.583], [2.085, 1.178, 1.843], [5.037, 1.273, 1.746], [6.891, 1.937, 7.802], [7.271, 7.302, 7.155], [8.321, 4.767, 8.033], [1.724, 6.777, 6.014], [3.712, 4.302, 0.863], [7.096, 10.369, 8.864], [4.513, 0.97, 5.105], [7.87, 7.937, 9.711], [5.666, 6.263, 1.498], [0.28, 6.82, 3.801], [8.421, 6.538, 1.618], [7.349, 3.003, 4.473], [10.254, 3.148, 4.26], [6.203, 4.497, 6.591], [9.301, 3.263, 10.138], [10.742, 8.726, 0.571], [8.215, 3.781, 1.671], [0.854, 9.243, 2.916], [5.348, 7.562, 9.992], [2.611, 4.06, 6.998], [6.433, 4.588, 10.394], [2.162, 1.574, 10.054], [1.507, 4.318, 9.786], [9.818, 10.749, 8.317], [10.362, 8.376, 9.026], [7.574, 9.785, 6.227], [2.428, 10.009, 0.346], [4.255, 3.544, 4.41], [3.654, 1.612, 7.538], [6.447, 8.218, 4.532], [8.019, 9.405, 0.982], [4.233, 4.791, 8.865], [9.375, 8.949, 3.935], [2.903, 6.797, 0.177], [1.836, 10.255, 7.94], [2.097, 4.136, 2.89], [5.481, 5.931, 3.974], [5.769, 3.711, 2.416], [4.628, 10.46, 10.126]], "Sc": [[5.616, 2.07, 3.739], [6.04, 8.567, 8.164], [10.258, 7.715, 2.35], [3.014, 6.136, 7.519], [8.257, 0.341, 7.309], [7.244, 5.157, 2.905], [5.956, 6.351, 5.892], [1.958, 7.981, 4.268], [10.87, 5.912, 5.447], [9.099, 9.731, 10.045], [8.706, 1.604, 3.903], [6.38, 3.855, 8.472], [8.383, 7.998, 5.397], [3.863, 8.683, 10.932]], "Zr": [[9.504, 1.866, 0.737], [0.863, 2.45, 2.974], [0.729, 10.517, 1.332], [10.448, 4.009, 8.719], [8.165, 4.212, 5.898], [4.047, 4.87, 2.894], [6.219, 2.842, 0.606], [0.773, 8.386, 7.352], [3.007, 10.508, 6.125], [6.941, 7.732, 0.588]]}}, "structure_relaxed_by_dft": {"cubic_cell_side_angstrom": 10.927, "positions_angstrom": {"Hf": [[1.599, 4.691, 0.938], [4.859, 7.894, 3.266], [3.585, 0.862, 0.327], [0.659, 7.232, 10.31], [5.84, 10.14, 5.176], [4.556, 5.691, 10.596], [8.894, 6.817, 8.346], [2.912, 3.078, 8.866], [0.699, 0.534, 8.963], [10.656, 10.321, 4.374], [6.647, 10.702, 1.735], [0.074, 2.298, 6.021], [3.317, 2.606, 5.758], [5.434, 0.642, 8.566], [9.526, 4.953, 0.667]], "N": [[0.226, 6.138, 1.18], [1.718, 1.559, 5.029], [10.476, 0.345, 10.73], [7.511, 1.23, 0.553], [1.177, 9.493, 5.537], [9.585, 0.909, 5.579], [0.062, 3.387, 1.25], [6.932, 0.394, 3.65], [10.325, 0.834, 2.648], [4.81, 2.25, 9.945], [8.202, 5.78, 4.875], [0.602, 2.297, 8.034], [3.876, 9.231, 4.514], [10.115, 5.816, 9.725], [5.359, 8.982, 1.544], [9.95, 7.304, 6.623], [1.916, 7.34, 8.638], [4.922, 10.119, 7.095]], "O": [[4.628, 7.146, 7.075], [3.186, 6.769, 3.114], [10.243, 4.193, 6.629], [2.127, 1.143, 1.849], [5.068, 1.271, 1.725], [6.912, 1.947, 7.784], [7.243, 7.335, 7.164], [8.255, 4.775, 8.068], [1.678, 6.762, 5.988], [3.689, 4.279, 0.835], [7.112, 10.323, 8.822], [4.558, 0.992, 5.081], [7.853, 7.88, 9.744], [5.51, 6.281, 1.475], [0.204, 6.817, 3.796], [8.352, 6.457, 1.68], [7.344, 3.107, 4.404], [10.34, 3.206, 4.262], [6.149, 4.487, 6.598], [9.263, 3.259, 10.146], [10.7, 8.715, 0.565], [8.276, 3.665, 1.751], [0.816, 9.233, 2.914], [5.311, 7.545, 9.973], [2.553, 4.04, 6.941], [6.418, 4.616, 10.399], [2.176, 1.57, 10.041], [1.502, 4.326, 9.761], [9.845, 10.697, 8.285], [10.335, 8.341, 9.016], [7.605, 9.824, 6.16], [2.417, 9.986, 0.305], [4.292, 3.565, 4.381], [3.707, 1.646, 7.513], [6.413, 8.211, 4.561], [8.022, 9.331, 1.022], [4.215, 4.767, 8.818], [9.322, 8.95, 3.922], [2.834, 6.778, 0.165], [1.86, 10.234, 7.907], [2.116, 4.139, 2.881], [5.518, 5.922, 3.955], [5.779, 3.714, 2.37], [4.633, 10.426, 10.094]], "Sc": [[5.624, 2.082, 3.694], [5.96, 8.533, 8.162], [10.173, 7.713, 2.324], [2.983, 6.111, 7.466], [8.279, 0.347, 7.298], [7.299, 5.013, 3.041], [5.961, 6.348, 5.887], [1.898, 7.953, 4.245], [10.804, 5.877, 5.423], [9.082, 9.693, 10.033], [8.718, 1.694, 3.865], [6.32, 3.844, 8.482], [8.358, 8.021, 5.41], [3.861, 8.672, 0.003]], "Zr": [[9.486, 1.842, 0.734], [0.912, 2.442, 2.954], [0.74, 10.491, 1.326], [10.45, 3.998, 8.751], [8.127, 4.172, 5.983], [4.077, 4.885, 2.857], [6.231, 2.822, 0.58], [0.747, 8.364, 7.332], [2.976, 10.511, 6.058], [6.908, 7.672, 0.616]]}}, "run_times": ["melt and quench on the learned potential PET-MAD-S 1.6 (with VASP's single points, to correct its pressure), 6 runs (99 to 101 atoms): 5,315 to 9,520 s each on 4 vCPUs (AMD EPYC).", "r²SCAN+rVV10 relaxation in VASP, 6 runs (99 to 101 atoms): 448 to 2,794 s each on 16 vCPUs (AMD EPYC).", "r²SCAN response to a field in VASP, 4 runs (99 to 101 atoms): 2,575 to 3,652 s each on 16 vCPUs (AMD EPYC).", "r²SCAN+rVV10 force constants in VASP, 4 runs (99 to 101 atoms): 608 to 1,091 s each on 16 vCPUs (AMD EPYC).", "r²SCAN+rVV10 elastic constants in VASP, 6 runs (99 to 101 atoms): 1,417 to 2,772 s each on 16 vCPUs (AMD EPYC).", "HSE06 levels in VASP, 4 runs (99 to 101 atoms): 332 to 543 s each on 16 vCPUs (AMD EPYC).", "r²SCAN optical spectrum in VASP, 4 runs (99 to 101 atoms): 986 to 1,658 s each on 16 vCPUs (AMD EPYC)."]}